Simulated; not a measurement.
{"material": "amorphous Ti₀.₇Si₀.₃O₂ on 4H-SiC", "family": "amorphous insulators on GaN and silicon carbide", "design": {"channel": "4H-SiC", "host": "Ti", "guest": "Si", "share": 0.3, "nitrogen": 0}, "what": "one cell of amorphous Ti₀.₇Si₀.₃O₂", "formula": "Ti25O72Si11", "method": "Quenched from the melt with the learned potential PET-MAD, which also gave the vibrations, and relaxed with its cell in r²SCAN (our DFT code). The gap with vibrations is from one snapshot, so its difference from the gap at rest is noisy. A gap is at Γ. It passes over one filled level for every 20 anions, and up to as many empty ones that are spread over fewer than ten atoms. The number of empty levels that are passed over is 3 in r²SCAN, 2 in HSE06, and in dielectric-dependent PBE0 2 at rest and 4 in the snapshot. So those four gaps may not all end on the same level. With 2 empty levels passed over in each, and the same filled ones, the gaps would be 3.79, 5.04, 6.30 and 5.96 eV. Our DFT code is version 0.2.0, and VASP is version 6.6.1, in our patched build r10. PET-MAD gives forces in two ways, as the gradient of its energy and by a quicker direct prediction, which needn't agree with it. This cell was quenched with the gradient, and the glasses in the method's own check against measurements with the direct forces. The optical permittivity is from r²SCAN in VASP.", "check_against_measurements": {"summary": "Barriers for holes were compared with 18 photoemission values from three groups, mostly of simple oxides on GaN. A change of insulator within one group's values was 0.63 eV off, against 1.03 eV for predicting no change, but among the metal oxides alone it was hardly better than predicting no change. Barriers for electrons failed the same check (1.6 eV off, no better than no change), and oxynitrides, the interface's own dipole and the other properties are unchecked.", "properties": {"barrier for holes": {"bar": "missed, with an error in a change of 0.63 eV, where 0.5 was allowed and predicting no change gives 1.03", "least_change_taken_as_resolved": "0.65 eV"}}, "failed": {"barrier for electrons": "an error in a change of 1.63 eV, against a bar of 0.50 and 1.60 for predicting no change"}}, "known_limit": "Against 12 measured cases on GaN and SiC, ten of this method's conduction edges were within about 0.8 eV, as often high as low. MgO's was about 3 eV too low, and that of an oxide of Al and Ti 1.5 eV too high. So a change in the barrier for electrons between insulators was no better than predicting none.", "caveats": ["By our own rule, a cell is partly crystallised if its cations' strongest Bragg peak is over half a perfect crystal's. Glassy ones have 0.15 to 0.4 of it, and some lie between.", "The hybrid's gaps of these glasses can miss those of real films by about 2 eV either way. Silica's is 9.9 eV against a measured 8.9 (Afanas'ev and Stesmans, 2000), and MgO's barriers on GaN are 2.3 eV for holes and 0.1 for electrons, against a measured 1.2 and 2.8 (Supardan and colleagues, 2019)."], "quench_ps": 13.8, "partly_crystallised": false, "density_g_cm3": 2.561, "optical_permittivity_zz": 3.348, "gap_ev": {"r2scan": 3.801, "hse06": 5.04, "dielectric_dependent_pbe0": 6.304, "dielectric_dependent_pbe0_with_vibrations": 6.038}, "cations": {"Si": {"anions_around": 4.0, "median_bond_angstrom": 1.628}, "Ti": {"anions_around": 4.48, "median_bond_angstrom": 1.825}}, "largest_force_left_ev_angstrom": 0.06, "structure_from_learned_potential": {"lattice_angstrom": [[12.042, 0.0, 0.0], [0.0, 12.042, 0.0], [0.0, 0.0, 12.042]], "sites_fractional": [["O", 0.2061, 0.112, 0.7298], ["Si", 0.129, 0.0414, 0.2732], ["O", 0.357, 0.4756, 0.5106], ["O", 0.132, 0.0873, 0.9576], ["Ti", 0.7087, 0.5066, 0.9423], ["Si", 0.2652, 0.2151, 0.665], ["O", 0.3173, 0.7121, 0.6024], ["O", 0.5587, 0.0151, 0.4965], ["Si", 0.9021, 0.7741, 0.5426], ["O", 0.1172, 0.596, 0.2895], ["O", 0.259, 0.7175, 0.1644], ["O", 0.6129, 0.6869, 0.7341], ["Ti", 0.0975, 0.0526, 0.8164], ["O", 0.0991, 0.445, 0.9086], ["O", 0.9697, 0.1192, 0.7748], ["O", 0.7676, 0.547, 0.2519], ["Ti", 0.2813, 0.5561, 0.6124], ["Ti", 0.7082, 0.8861, 0.2745], ["O", 0.6506, 0.3454, 0.1955], ["O", 0.9871, 0.7341, 0.641], ["O", 0.3944, 0.3094, 0.3059], ["O", 0.1925, 0.1158, 0.3697], ["O", 0.7578, 0.3517, 0.4105], ["O", 0.5719, 0.4914, 0.8816], ["O", 0.0638, 0.1303, 0.1931], ["Ti", 0.5893, 0.0867, 0.0785], ["Ti", 0.481, 0.831, 0.9083], ["O", 0.7717, 0.7708, 0.5785], ["O", 0.9446, 0.5919, 0.0725], ["O", 0.3599, 0.4873, 0.9153], ["O", 0.1766, 0.7641, 0.4152], ["O", 0.6789, 0.9316, 0.673], ["O", 0.542, 0.7856, 0.5543], ["Ti", 0.4758, 0.7274, 0.6717], ["Ti", 0.6358, 0.0185, 0.8091], ["Ti", 0.1103, 0.2058, 0.4598], ["O", 0.6931, 0.1869, 0.0426], ["O", 0.199, 0.9585, 0.1935], ["O", 0.6509, 0.9912, 0.1812], ["O", 0.1436, 0.931, 0.5589], ["Ti", 0.2554, 0.3899, 0.8725], ["O", 0.028, 0.2849, 0.3668], ["Ti", 0.3045, 0.8599, 0.1431], ["O", 0.8446, 0.2503, 0.1814], ["O", 0.8056, 0.5197, 0.8295], ["O", 0.9837, 0.4302, 0.2071], ["O", 0.4221, 0.5794, 0.7271], ["O", 0.1821, 0.5195, 0.1058], ["Ti", 0.1689, 0.1915, 0.0628], ["Si", 0.2259, 0.5953, 0.2078], ["O", 0.3742, 0.8745, 0.0076], ["Ti", 0.9862, 0.2794, 0.2178], ["Ti", 0.4603, 0.9552, 0.3632], ["Si", 0.8581, 0.4296, 0.7454], ["O", 0.0615, 0.3029, 0.076], ["O", 0.7898, 0.7788, 0.2024], ["Ti", 0.2504, 0.8325, 0.522], ["Ti", 0.4048, 0.4476, 0.3664], ["O", 0.4865, 0.1754, 0.1401], ["Ti", 0.7156, 0.7935, 0.742], ["O", 0.7831, 0.4221, 0.634], ["O", 0.3286, 0.5391, 0.275], ["Ti", 0.0429, 0.4725, 0.0761], ["Ti", 0.6842, 0.4363, 0.3092], ["O", 0.4258, 0.0967, 0.3271], ["O", 0.55, 0.4826, 0.3628], ["O", 0.7668, 0.3913, 0.0206], ["Ti", 0.084, 0.6465, 0.4233], ["Si", 0.8521, 0.1791, 0.7531], ["O", 0.0613, 0.6495, 0.8393], ["O", 0.7574, 0.1055, 0.8165], ["Si", 0.7402, 0.2931, 0.1086], ["O", 0.0183, 0.1041, 0.5206], ["O", 0.3037, 0.308, 0.754], ["O", 0.3558, 0.9116, 0.4592], ["Ti", 0.7409, 0.3033, 0.5514], ["Si", 0.4579, 0.5598, 0.859], ["O", 0.7149, 0.6251, 0.0332], ["Si", 0.0361, 0.9755, 0.4874], ["Ti", 0.9957, 0.7742, 0.7847], ["Ti", 0.5132, 0.1357, 0.5856], ["O", 0.5974, 0.2585, 0.5603], ["O", 0.1814, 0.2725, 0.5756], ["O", 0.9391, 0.6959, 0.4391], ["O", 0.0477, 0.965, 0.3521], ["Si", 0.0798, 0.5236, 0.799], ["O", 0.8598, 0.306, 0.8011], ["O", 0.3687, 0.1696, 0.5904], ["Ti", 0.6554, 0.8876, 0.5125], ["O", 0.983, 0.474, 0.7201], ["O", 0.4338, 0.8407, 0.7668], ["O", 0.6378, 0.8616, 0.8643], ["O", 0.9325, 0.9036, 0.5275], ["Si", 0.3933, 0.1925, 0.2366], ["O", 0.5514, 0.0242, 0.945], ["O", 0.1529, 0.5702, 0.5337], ["O", 0.4697, 0.6812, 0.9207], ["O", 0.2512, 0.2836, 0.9737], ["O", 0.5392, 0.0966, 0.7255], ["O", 0.8185, 0.1931, 0.6219], ["O", 0.4147, 0.8877, 0.235], ["Ti", 0.8165, 0.6403, 0.1442], ["O", 0.2014, 0.505, 0.7406], ["O", 0.8495, 0.7834, 0.8134], ["O", 0.5849, 0.8504, 0.3589], ["O", 0.7626, 0.9297, 0.4067], ["O", 0.0721, 0.9023, 0.8076], ["O", 0.2772, 0.1787, 0.1707]]}, "structure_after_r2scan": {"lattice_angstrom": [[12.143, 0.168, 0.048], [0.168, 11.918, -0.113], [0.048, -0.113, 11.911]], "sites_fractional": [["O", 0.206, 0.1122, 0.7282], ["Si", 0.1258, 0.0426, 0.2773], ["O", 0.3574, 0.478, 0.5105], ["O", 0.1333, 0.0855, 0.9575], ["Ti", 0.7033, 0.5028, 0.938], ["Si", 0.2659, 0.2154, 0.6669], ["O", 0.3208, 0.7189, 0.6042], ["O", 0.5609, 0.0146, 0.4968], ["Si", 0.9047, 0.7834, 0.5404], ["O", 0.1226, 0.5985, 0.2866], ["O", 0.2573, 0.7129, 0.1515], ["O", 0.6163, 0.6838, 0.7319], ["Ti", 0.0997, 0.0493, 0.8143], ["O", 0.1005, 0.4397, 0.9042], ["O", 0.9686, 0.1109, 0.7735], ["O", 0.7671, 0.5397, 0.2521], ["Ti", 0.2823, 0.5632, 0.6134], ["Ti", 0.707, 0.8827, 0.2718], ["O", 0.646, 0.3425, 0.1948], ["O", 0.989, 0.7373, 0.6369], ["O", 0.3932, 0.309, 0.3099], ["O", 0.19, 0.1159, 0.3746], ["O", 0.7579, 0.3409, 0.4073], ["O", 0.568, 0.4883, 0.8773], ["O", 0.0634, 0.132, 0.195], ["Ti", 0.5854, 0.085, 0.0784], ["Ti", 0.4845, 0.8396, 0.9107], ["O", 0.7754, 0.7711, 0.5751], ["O", 0.9394, 0.5842, 0.0667], ["O", 0.3573, 0.4955, 0.9182], ["O", 0.1895, 0.7716, 0.407], ["O", 0.6778, 0.9303, 0.6742], ["O", 0.5434, 0.7845, 0.5531], ["Ti", 0.4793, 0.7297, 0.6736], ["Ti", 0.6371, 0.019, 0.8085], ["Ti", 0.1094, 0.2129, 0.4647], ["O", 0.6948, 0.1765, 0.0452], ["O", 0.1974, 0.9564, 0.1973], ["O", 0.6388, 0.9878, 0.1838], ["O", 0.1392, 0.9322, 0.5617], ["Ti", 0.2582, 0.3918, 0.8777], ["O", 0.0237, 0.2891, 0.3706], ["Ti", 0.3036, 0.8563, 0.1445], ["O", 0.8442, 0.2545, 0.1798], ["O", 0.8045, 0.5189, 0.8279], ["O", 0.9885, 0.434, 0.2118], ["O", 0.4211, 0.5832, 0.7276], ["O", 0.1842, 0.5112, 0.1021], ["Ti", 0.1697, 0.1919, 0.0624], ["Si", 0.2289, 0.5923, 0.2015], ["O", 0.3759, 0.8828, 0.0122], ["Ti", 0.9839, 0.2818, 0.2204], ["Ti", 0.4601, 0.9515, 0.3643], ["Si", 0.8594, 0.4258, 0.7428], ["O", 0.0562, 0.3009, 0.0736], ["O", 0.7903, 0.7739, 0.1984], ["Ti", 0.2532, 0.8383, 0.5229], ["Ti", 0.4075, 0.4505, 0.3657], ["O", 0.4824, 0.1798, 0.1365], ["Ti", 0.718, 0.79, 0.742], ["O", 0.7844, 0.4179, 0.6312], ["O", 0.3334, 0.5403, 0.2694], ["Ti", 0.044, 0.4682, 0.0762], ["Ti", 0.6831, 0.4319, 0.311], ["O", 0.4256, 0.0925, 0.3224], ["O", 0.5512, 0.484, 0.3672], ["O", 0.7583, 0.3836, 0.0143], ["Ti", 0.0919, 0.6598, 0.4197], ["Si", 0.8514, 0.1736, 0.7523], ["O", 0.0571, 0.6458, 0.8379], ["O", 0.7578, 0.1037, 0.819], ["Si", 0.7373, 0.2888, 0.1069], ["O", 0.0194, 0.1141, 0.5284], ["O", 0.308, 0.3053, 0.7597], ["O", 0.3584, 0.9216, 0.4689], ["Ti", 0.7379, 0.2978, 0.5504], ["Si", 0.4558, 0.5632, 0.8601], ["O", 0.7075, 0.6204, 0.034], ["Si", 0.0325, 0.9831, 0.4933], ["Ti", 0.9963, 0.7744, 0.7841], ["Ti", 0.5145, 0.1382, 0.5873], ["O", 0.5938, 0.2622, 0.5602], ["O", 0.1832, 0.2794, 0.5807], ["O", 0.9474, 0.714, 0.4293], ["O", 0.0426, 0.9703, 0.3562], ["Si", 0.0792, 0.5185, 0.7946], ["O", 0.8619, 0.3026, 0.7998], ["O", 0.3692, 0.1676, 0.59], ["Ti", 0.6561, 0.8841, 0.5111], ["O", 0.9835, 0.4674, 0.7164], ["O", 0.439, 0.8497, 0.7676], ["O", 0.6415, 0.8604, 0.8655], ["O", 0.9279, 0.9164, 0.5368], ["Si", 0.3906, 0.1921, 0.2365], ["O", 0.5467, 0.0199, 0.9448], ["O", 0.156, 0.5839, 0.534], ["O", 0.4727, 0.6871, 0.9198], ["O", 0.2537, 0.2852, 0.9797], ["O", 0.541, 0.103, 0.7291], ["O", 0.8136, 0.1848, 0.6211], ["O", 0.409, 0.8714, 0.2445], ["Ti", 0.8121, 0.6316, 0.1418], ["O", 0.2021, 0.5045, 0.7373], ["O", 0.8513, 0.7865, 0.8136], ["O", 0.5879, 0.8441, 0.3574], ["O", 0.7621, 0.9263, 0.4044], ["O", 0.0792, 0.8977, 0.8083], ["O", 0.2743, 0.1779, 0.1744]]}, "run_times": ["r²SCAN and HSE06 on the channel's crystal in our DFT code (8 atoms): 8 s on 16 vCPUs (Intel Xeon).", "melt and quench of the insulator on the channel with PET-MAD, 10 runs (279 atoms): 758 to 2,045 s each on 16 vCPUs (AMD EPYC, Intel Xeon).", "r²SCAN relaxation of the stack in our DFT code, 10 runs (375 atoms): 203 to 342 s each on 16 vCPUs (AMD EPYC, Intel Xeon).", "melt, quench and vibrations of the glass with PET-MAD, on its energy's gradient, 6 runs (108 atoms): 2,874 to 3,163 s each on 4 vCPUs (Intel Xeon).", "r²SCAN relaxation of the glass in our DFT code, 6 runs (108 atoms): 190 to 304 s each on 16 vCPUs (AMD EPYC).", "levels of the glass in our DFT code, once with HSE06 and twice with dielectric-dependent PBE0, 6 runs (108 atoms): 334 to 1,108 s each on 16 vCPUs (AMD EPYC, Intel Xeon)."]}